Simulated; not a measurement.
{"formula": "MgHgTe2", "space_group": "Pmn2_1", "property": "phonon spectrum", "method": {"name": "harmonic phonons by finite displacements in r²SCAN+rVV10", "program": "The DFT code for the forces and phonopy 4.13 for the interpolation, with our own scripts for the force constants and sums", "known_error": "In our tests of r²SCAN on insulators without moments, the highest optical frequency at Γ, without any longitudinal shift, was typically 1.3% from the measured one (91 crystals) and the entropy at 298 K 1.2% (62), with nine in ten within about 6 and 4%, but one soft polar mode was 30% too low."}, "notes": ["The force constants are from frozen waves at 8 distinct wavevectors, on a superlattice that is at least 9 Å across. One further wave was calculated apart, and the interpolation doesn't use it.", "The LO–TO splitting is from Born charges and ε∞ found by perturbation theory with r²SCAN.", "The optical frequencies at Γ are without the shift of the longitudinal modes.", "The sums over the modes are given whether or not the crystal survives to each temperature, and leave out anharmonicity and thermal expansion.", "An instability between the calculated wavevectors could be missed, as could a weak one to a uniform strain.", "The Debye temperature is that of a Debye spectrum with the same mean frequency, and can lie far from the usual one, which rests on the sound waves.", "The dispersion's lines are in the reciprocal axes of the conventional cell, and run from Γ up to the wave that doubles the primitive cell. A point with * is interpolated, which is least sure for the lowest branches, and can make a real mode imaginary. At ζ = 0 the longitudinal modes have their shift for that direction. On a superlattice under 10 Å across, a low mode with * can be off by half or more, as one was in our test of HfVGe. Here the interpolation may well make the lowest modes too soft.", "Wavevectors q are in the reciprocal axes of the conventional cell.", "The values leave out spin–orbit coupling.", "The remaining notes are on the crystal's structure and ground state.", "Without spin–orbit coupling, a narrow gap in r²SCAN+rVV10 of a compound of Sb, Te, Hg or Tl can be too wide as well as too narrow.", "With spin–orbit coupling a gap in r²SCAN+rVV10 is usually too narrow, so it needn't be nearer the real one than the gap without."], "caution": "Some of these results are doubtful; see the notes after them.", "values": {"has_imaginary_modes": false, "highest_frequency_cm-1": 274, "optical_frequencies_at_gamma_cm-1": [19, 24, 30, 42, 46, 49, 85, 96, 114, 118, 123, 124, 128, 128, 131, 237, 243, 244, 249, 252, 269], "highest_longitudinal_frequency_at_gamma_cm-1": 274, "frequencies_at_zone_boundary_cm-1": {"q = (0, 1/2, 0)": [15, 18, 22, 28, 33, 35, 45, 46, 57, 68, 110, 114, 114, 120, 121, 128, 132, 135, 238, 243, 249, 255, 255, 272], "q = (1/2, 0, 0)": [19, 19, 23, 23, 39, 39, 60, 60, 92, 92, 113, 113, 125, 125, 129, 129, 136, 136, 238, 238, 246, 246, 265, 265], "q = (0, 0, 1/2)": [19, 19, 21, 21, 35, 35, 41, 41, 74, 74, 104, 104, 121, 121, 124, 124, 134, 134, 243, 243, 246, 246, 269, 269], "q = (0, 1/2, 1/2)": [20, 20, 26, 26, 41, 41, 41, 41, 77, 77, 101, 101, 121, 121, 123, 123, 134, 134, 244, 244, 246, 246, 264, 264], "q = (1/2, 0, 1/2)": [20, 20, 23, 23, 44, 44, 53, 53, 96, 96, 116, 116, 119, 119, 132, 132, 136, 136, 240, 240, 243, 243, 262, 262], "q = (1/2, 1/2, 0)": [22, 22, 26, 26, 45, 45, 59, 59, 95, 95, 110, 110, 124, 124, 131, 131, 136, 136, 238, 238, 243, 243, 264, 264], "q = (1/2, 1/2, 1/2)": [22, 22, 31, 31, 45, 45, 58, 58, 93, 93, 114, 114, 121, 121, 133, 133, 136, 136, 239, 239, 244, 244, 260, 260]}, "dispersion_cm-1": {"(ζ, 0, 0)": {"ζ = 0": [0, 0, 0, 19, 24, 32, 42, 46, 49, 85, 96, 118, 123, 124, 128, 128, 128, 131, 237, 243, 244, 252, 264, 269], "ζ = 1/8*": [8, 10, 23, 24, 26, 38, 42, 47, 53, 87, 98, 118, 122, 124, 126, 129, 131, 131, 236, 240, 249, 250, 265, 265], "ζ = 1/4*": [14, 17, 25, 30, 31, 37, 45, 63, 63, 93, 104, 116, 122, 124, 125, 131, 132, 135, 235, 238, 248, 255, 259, 267], "ζ = 3/8*": [12, 18, 27, 27, 34, 41, 50, 66, 80, 97, 112, 114, 122, 126, 126, 131, 135, 137, 236, 239, 246, 249, 261, 267], "ζ = 1/2": [19, 19, 23, 23, 39, 39, 60, 60, 92, 92, 113, 113, 125, 125, 129, 129, 136, 136, 238, 238, 246, 246, 265, 265]}, "(0, ζ, 0)": {"ζ = 0": [0, 0, 0, 19, 24, 30, 44, 46, 49, 87, 96, 114, 123, 124, 125, 128, 130, 131, 237, 243, 249, 252, 261, 274], "ζ = 1/8*": [5, 8, 15, 19, 25, 30, 43, 46, 50, 84, 98, 114, 122, 123, 124, 128, 130, 132, 237, 243, 249, 252, 260, 274], "ζ = 1/4*": [10, 15, 19, 27, 28, 29, 42, 46, 52, 78, 103, 114, 120, 122, 123, 128, 131, 134, 237, 243, 249, 252, 259, 273], "ζ = 3/8*": [13, 19, 20, 28, 31, 35, 44, 45, 55, 72, 107, 114, 117, 121, 121, 128, 132, 135, 238, 243, 249, 253, 257, 272], "ζ = 1/2": [15, 18, 22, 28, 33, 35, 45, 46, 57, 68, 110, 114, 114, 120, 121, 128, 132, 135, 238, 243, 249, 255, 255, 272]}, "(0, 0, ζ)": {"ζ = 0": [0, 0, 0, 19, 24, 30, 42, 46, 52, 85, 97, 114, 118, 124, 124, 128, 128, 139, 237, 243, 244, 249, 269, 272], "ζ = 1/8*": [9, 10, 18, 19, 24, 31, 40, 46, 51, 86, 99, 114, 115, 124, 124, 128, 129, 138, 238, 243, 244, 249, 269, 272], "ζ = 1/4*": [16, 19, 19, 23, 33, 34, 35, 45, 49, 87, 102, 109, 116, 123, 124, 126, 131, 137, 239, 244, 244, 248, 268, 271], "ζ = 3/8*": [19, 19, 22, 23, 32, 37, 37, 43, 60, 84, 104, 104, 118, 123, 124, 125, 132, 136, 241, 244, 245, 247, 268, 270], "ζ = 1/2": [19, 19, 21, 21, 35, 35, 41, 41, 74, 74, 104, 104, 121, 121, 124, 124, 134, 134, 243, 243, 246, 246, 269, 269]}}, "density_of_states": {"bin_width_cm-1": 20, "percent_of_modes": [6, 15, 11, 4, 6, 9, 24, 0, 0, 0, 0, 5, 14, 6]}, "mean_frequency_cm-1": 122, "mean_frequency_by_element_cm-1": {"Mg": 227, "Hg": 58, "Te": 101}, "debye_temperature_of_the_mean_frequency_K": 233, "widest_gap_cm-1": 95, "branch_groups": [{"branches": 18, "range_cm-1": [0, 139], "kinetic_energy_percent": {"Te": 63, "Hg": 33}}, {"branches": 6, "range_cm-1": [234, 274], "kinetic_energy_percent": {"Mg": 88, "Te": 12}}], "zero_point_energy_meV_per_atom": 22.6, "vibrational_free_energy_meV_per_atom": {"50 K": 20, "100 K": 11, "200 K": -21, "298 K": -64, "600 K": -239, "1000 K": -532}, "vibrational_entropy_J_per_K_mol_atoms": {"50 K": 11.8, "100 K": 22.6, "200 K": 37.2, "298 K": 46.6, "600 K": 63.7, "1000 K": 76.3}, "isochoric_heat_capacity_J_per_K_mol_atoms": {"50 K": 12.4, "100 K": 18.8, "200 K": 22.9, "298 K": 23.9, "600 K": 24.7, "1000 K": 24.9}, "isochoric_specific_heat_at_298_K_J_per_g_K": 0.2, "mean_on_site_force_constant_N_per_m": {"Mg": 80, "Hg": 63, "Te": 98}, "rms_displacement_along_one_axis_at_298_K_Å": null, "rms_displacement_along_one_axis_at_0_K_Å": null, "rms_displacement_by_axis_at_298_K_Å": null}, "structure": {"cell": {"a": 4.598, "b": 9.135, "c": 6.483}, "sites": [["Mg", "2a", 0, 0.1231, 0], ["Hg", "2a", 0, 0.6255, 0.0043], ["Te", "2a", 0, 0.3714, 0.2505], ["Te", "2a", 0, 0.8793, 0.2586]], "relaxed_in": "r²SCAN+rVV10", "starting_structure": "a calculated one from the Alexandria database"}, "ground_state": {"method": "r²SCAN+rVV10", "program": "dft", "energy_above_hull_meV_per_atom": 12, "magnetic_order": "none"}, "notes_on_the_results": {"notes": ["No mode is imaginary at the wavevectors that were calculated. Between them the interpolation dips to 11i cm⁻¹ in a few modes, which is probably its own error. Calculated directly at q = (1/4, 1/2, 0), where it gave 11i, the lowest mode is 22 cm⁻¹. At its other dips, calculated directly, the lowest mode is 14 cm⁻¹ at q = (1/8, 0, 1/8).", "The zone's boundary is listed only where a wave doubles the cell. The softest mode there has 66% of its kinetic energy on Hg and 34% on Te, and moves the atoms mostly along a. Hg moves furthest.", "The displacements are unsettled and may be far off, and the sums at 50 to 200 K are less sure than the rest, since they rest on the longest waves, which the interpolation makes too soft."]}, "run_times": {"this_property": ["r²SCAN+rVV10 single point (8 atoms, 256 k-points): 38 s on 4 vCPUs (AMD EPYC).", "r²SCAN+rVV10 single point, 84 runs: from 19 s (8 atoms, 256 k-points) to 6.8 min (64 atoms, 24 k-points) on 16 vCPUs (AMD EPYC), summing to 92 min.", "r²SCAN DFPT permittivity and Born charges with their ground state (8 atoms, 90 k-points, further k-points of its own for the field's response): 69 s on 16 vCPUs (AMD EPYC).", "phonopy, phonon spectrum and thermal properties from given force constants (8 atoms): 2 s on 4 vCPUs (AMD EPYC).", "phonopy, phonon density of states from given force constants (8 atoms): 2 s on 4 vCPUs (AMD EPYC).", "phonopy, phonon dispersion from given force constants (8 atoms): 1 s on 4 vCPUs (AMD EPYC).", "Together these used 25 vCPU-hours."]}}